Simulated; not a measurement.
{"formula": "NiCu3Au2", "space_group": "Cmmm", "property": "electric field gradients and quadrupole couplings", "method": {"name": "r²SCAN", "program": "dft", "known_error": "These runs use's own PAW data, which differ from the ground state's."}, "notes": ["The gradients are for atoms at rest. Vzz is the tensor's principal value of largest size. A coupling is the size of eQVzz/h, for the isotope's tabulated quadrupole moment Q (Stone, IAEA, INDC(NDS)-0833, 2021). A site's number counts its element's sites in the structure's order.", "Spin–orbit coupling is left out, which can move the gradients at and beside Au. In our tests it moved some heavy elements' by next to nothing, and Bi's in Bi₂Se₃ by over half."], "caution": "Some of these results are doubtful; see the notes after them.", "values": {"sites": {"Ni": {"Vzz_1e21_V_per_m2": null}, "Cu1": {"Vzz_1e21_V_per_m2": -0.93, "asymmetry": 0.7, "isotope": "63Cu", "quadrupole_coupling_size_MHz": 4.97, "highest_NQR_line_MHz": 2.68}, "Cu2": {"Vzz_1e21_V_per_m2": -0.64, "asymmetry": 0.09, "isotope": "63Cu", "quadrupole_coupling_size_MHz": 3.43, "highest_NQR_line_MHz": 1.72}, "Au1": {"Vzz_1e21_V_per_m2": 10.1, "asymmetry": 0.09, "Vzz_axis": "along c", "isotope": "197Au", "quadrupole_coupling_size_MHz": 133, "highest_NQR_line_MHz": 66.7}, "Au2": {"Vzz_1e21_V_per_m2": 10.9, "asymmetry": 0.35, "Vzz_axis": "along c", "isotope": "197Au", "quadrupole_coupling_size_MHz": 144, "highest_NQR_line_MHz": 73.5}, "Au3": {"Vzz_1e21_V_per_m2": 6.05, "asymmetry": 0.33, "Vzz_axis": "along c", "isotope": "197Au", "quadrupole_coupling_size_MHz": 80.0, "highest_NQR_line_MHz": 40.7}}}, "structure": {"cell": {"a": 3.898, "b": 11.739, "c": 7.003}, "sites": [["Ni", "4i", 0, 0.1685, 0], ["Cu", "4k", 0, 0, 0.2379], ["Cu", "8n", 0, 0.3267, 0.2281], ["Au", "2b", 0.5, 0, 0], ["Au", "2c", 0.5, 0, 0.5], ["Au", "4j", 0, 0.1664, 0.5]], "relaxed_in": "r²SCAN", "starting_structure": "a calculated one from the Alexandria database"}, "ground_state": {"method": "r²SCAN", "program": "dft", "energy_above_hull_meV_per_atom": 55, "magnetic_order": "none"}, "notes_on_the_results": {"notes": ["In 10²¹ V/m², Vzz comes out as −0.18 (asymmetry 0.49) at Ni. That isn't given as a value, since it changes much with the k-points.", "At Au3, a coarser mesh of k-points changes the gradient by 7%.", "By Löwdin's projections in the DFT code, Au1's d orbitals hold 9.73 electrons, and dxy + dx²−y² − (dxz + dyz)/2 − dz² is −0.02, with z along the axis of Vzz; Au2's d orbitals hold 9.75 electrons, and dxy + dx²−y² − (dxz + dyz)/2 − dz² is −0.02, with z along the axis of Vzz; Au3's d orbitals hold 9.74 electrons, and dxy + dx²−y² − (dxz + dyz)/2 − dz² is −0.02, with z along the axis of Vzz. These counts move charge from anions to cations, so they compare only between sites with like neighbours, and to about 0.03 electron. A positive imbalance makes Vzz more positive, but uneven p orbitals, which aren't counted, often outweigh it.", "The gradient at Au1, Au2 and Au3 is less sure than the known error says. Those of linear gold(I) were 11 to 38% too small, and those of square-planar gold(III) up to 1.9 mm/s off, most of all where the measured one is near zero.", "At Cu1 and Cu2, a coarser mesh of k-points may change the gradient by up to a quarter, or by 0.04 × 10²¹ V/m² where it is small."]}, "run_times": {"this_property": ["r²SCAN single point with electric field gradients (12 atoms, 1,152 k-points): 65 s on 4 vCPUs (Intel Xeon).", "r²SCAN single point with electric field gradients on a coarser k-mesh as a check (12 atoms, 540 k-points): 27 s on 4 vCPUs (Intel Xeon).", "r²SCAN single point (12 atoms, 540 k-points): 2.0 min on 4 vCPUs (Intel Xeon).", "Together these used 14 vCPU-minutes."]}}